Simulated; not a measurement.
{"formula": "ScGa7N8", "space_group": "Cm", "property": "surface energy and band edges", "of": {"face": "(2 0 -1)", "terminations": ["ScGa3, with 4 N at 0.65 Å beneath it as cut", "4 N, with 4 Ga at 0.62 Å beneath it as cut"]}, "method": {"name": "r²SCAN on a slab", "program": "dft"}, "notes": ["The cut breaks 8.3 Ga–N (1.96 to 1.99 Å) and 2.8 Sc–N (2.07 Å) bonds per nm², for the two new faces together.", "The slab's two sides differ, so its energy and stress are their means, and any pair of numbers is in the order of the terminations.", "The slab is bare and stoichiometric. A learned potential (PET-OMat) chose its cut.", "The remaining notes are on the crystal's structure and ground state.", "The gap in r²SCAN is typically 20 to 30% too narrow, by our tests."], "caution": "Some of these results are doubtful; see the notes after them.", "structure": {"cell": {"a": 10.434, "b": 6.445, "c": 7.64, "beta": 133}, "sites": [["Sc", "2a", 0, 0, 0], ["Ga", "2a", 0.0884, 0, 0.6671], ["Ga", "2a", 0.504, 0, 0.0043], ["Ga", "2a", 0.5812, 0, 0.6645], ["Ga", "4b", 0.2518, 0.2526, 0.5012], ["Ga", "4b", 0.338, 0.248, 0.1709], ["N", "2a", 0.1984, 0, 0.9997], ["N", "2a", 0.2771, 0, 0.6679], ["N", "2a", 0.6937, 0, 0.0023], ["N", "2a", 0.7623, 0, 0.6538], ["N", "4b", 0.027, 0.2599, 0.1763], ["N", "4b", 0.4406, 0.2518, 0.5021]], "relaxed_in": "r²SCAN", "starting_structure": "an ordered model of a disordered alloy, made by putting other elements into a structure from the Materials Project or the Crystallography Open Database and relaxing it with the learned potential PET-OMat", "slab": {"atoms": 48, "thickness_A": 15.7, "surface_cell": {"a": 6.45, "b": 6.45, "gamma": 120.0}}}, "values": {"mean_surface_energy_J_per_m2": null, "ionisation_energy_eV": null, "electron_affinity_eV": null}, "ground_state": {"method": "r²SCAN", "program": "dft", "energy_above_hull_meV_per_atom": 71, "magnetic_order": "none"}, "notes_on_the_results": {"notes": ["As cut, the slab has an electric field inside, from a polar cut or from charge that passes between its sides, and it wasn't relaxed. Another termination of this face needn't have one. Such a field tilts a slab's levels, and makes its energy depend on its thickness. So its figures are unreliable, and none is given as a value."], "on_the_method": {"known_error": "None applies, since it gives no value."}}, "run_times": {"this_property": ["The learned potential PET-OMat, first guess at the structure, which DFT may not use (16 atoms): 9 s on 4 vCPUs (AMD EPYC).", "The learned potential PET-OMat, screening and relaxations of candidate slabs, 4 runs (at most 128 atoms): from 50 s (1 face) to 6.5 min (14 faces) on 16 vCPUs, summing to 11 min.", "r²SCAN single point, 21 runs: from 12 s (48 atoms, 16 k-points, cell with vacuum) to 6.2 min (80 atoms, 81 k-points, cell with vacuum) on 16 vCPUs (AMD EPYC), summing to 31 min.", "r²SCAN single point, 8 runs: from 9 s (16 atoms, 80 k-points) to 30 s (32 atoms, 16 k-points, cell with vacuum) on 4 vCPUs (AMD EPYC), summing to 2.4 min.", "r²SCAN relaxation in a fixed cell, 9 runs (cell with vacuum): from 13 s (32 atoms, 9 k-points, 4 steps) to 3.0 min (80 atoms, 36 k-points, 5 steps) on 16 vCPUs (AMD EPYC), summing to 7.5 min.", "r²SCAN single point with band energies, 3 runs (cell with vacuum): from 28 s (48 atoms, 16 k-points, bands at 13 k-points) to 1.8 min (96 atoms, 8 k-points, bands at 17 k-points) on 16 vCPUs (AMD EPYC), summing to 2.7 min.", "r²SCAN single point with band energies (16 atoms, 45 k-points, bands at 1 k-point): 9 s on 4 vCPUs (AMD EPYC).", "HSE06 single point (16 atoms, 45 k-points): 13 s on 16 vCPUs (AMD EPYC).", "HSE06 single point, 4 runs (cell with vacuum): from 96 s (32 atoms, 4 k-points) to 44 min (48 atoms, 16 k-points) on 16 vCPUs (AMD EPYC), summing to 66 min.", "Together these used 32 vCPU-hours.", "These runs were for 7 cuts of its faces together."]}}